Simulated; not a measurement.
{"property": "capture of carriers at a defect's level", "host": "4H-SiC", "formula": "SiC", "space_group": "P6_3mc", "defect": "Mg on a site of Si next to an interstitial F", "symbol": "Mg_Si–F_i", "level": "(0/-1)", "lies_on": "the quasi-cubic site of Si", "series": ["Capture at the levels of Mg_Si–F_i in 4H-SiC", "Capture at the (0/-1) level of Mg_Si in 4H-SiC, alone and with a neighbouring defect", "Capture at the (0/-1) level of F_i in 4H-SiC, alone and with a neighbouring defect"], "method": "Every value is calculated by DFT, and not measured, in our plane-wave PAW DFT code. Each is under its method's name: the screened hybrid HSE06; DD-r²SCAN, which is r²SCAN with a share of 1/ε∞ = 0.151 of unscreened exact exchange; the middle-range hybrid HISS; or plain r²SCAN, whose gap is too narrow. The cell has 160 sites, on r²SCAN's lattice, with a shifted 2×2×2 k-mesh and smooth cutoffs centred on 510 eV (HSE06 and HISS) and 570 eV (DD-r²SCAN and r²SCAN). Each charge's start came from a search of many sites, shapes and spins in r²SCAN and HSE06, on an earlier build. HSE06 relaxed those starts. To find two states that a downhill path joins, one charge's structure is then given the other charge and relaxed. Each method relaxed both states at those spins, and followed each along the line through the minima, with closed shells kept unpolarised. Lower electronic states were searched for at both minima's structures, and not at the other points. The points take a looser SCF tolerance than the default, which moved a test's energy by under 0.2 meV. Where the carrier leaves its orbital on the defect, the difference of the two curves is extended as a straight line. Levels have Kumagai and Oba's correction (Phys. Rev. B 89, 195205), and count from that method's own band edges. The ions beyond the cell are added, as a second vibration that a point charge displaces, to the relaxation energies, Huang–Rhys factors, light, barriers and cross-sections. Cross-sections follow Alkauskas, Yan and Van de Walle (Phys. Rev. B 90, 075202), on each method's anharmonic curves. All take HSE06's electron–phonon coupling with the bands within 26 meV of the edge, uncorrected for the cell's charge, and a point charge's Sommerfeld factor at HSE06's harmonic mean mass. That analysis is by our own code. There is no spin–orbit coupling, dispersion term, vibrational entropy or narrowing of the gap by vibrations.", "lab_check": {"result": "This kind missed most of the marks that were set before it was compared with measurements. Only its levels passed. The figures are HSE06's, mostly for Si, Ge and GaN, and no gate oxide or silicon nitride was checked.", "levels": "Passed in HSE06 and DD-r²SCAN, and missed in the other two. 55 of 57 were found, and missed by 0.13 eV on average (10% of the gap), and by up to 0.67. DD-r²SCAN's missed by 0.13, HISS's by 0.18 and r²SCAN's by 0.28. Differences within a host missed by 0.14 eV, which is 90% of their mean size, though those over 0.2 eV had the right sign in 93% of pairs. The only three in oxides (Ga₂O₃ and ZnO) were all about 0.4 eV too shallow (34 to 71% of their depth). HSE06's gaps of GaN and AlN are 8% too narrow, and the other hybrids' 5 to 16% too wide. Oxides' gaps may be further off.", "relaxation_energies": "Missed. 20 were too large by 0.17 eV on average (53% of the measured mean), as an offset and not a factor, and the other hybrids' were larger still. In GaN about 0.07 eV of that comes from how the measured ones are defined. Changes within a host were good to 28%, and those over 0.1 eV had the right sign in 96% of pairs. Ten phonon energies were 37% too low, largely as they leave out the ions beyond the cell.", "light": "Missed. All 16 energies were too low, by 0.45 eV on average (17%; DD-r²SCAN's missed by 12% and HISS's by 11%) and by up to 1.3 in ZnO, though changes over 0.2 eV within a host all had the right sign. Ten widths in GaN were within 11% on average, but their order was unreliable.", "cross_sections": "Missed badly. 30 of 44 got a value. The 16 that release under three times their relaxation energy were off by a median factor of 10, and by up to 10⁵. The other 14 were off by a median factor of about 6,000, and by up to 10¹⁰ or more, nearly all too low, as were all 7 at attractive centres.", "barriers": "Missed. The cross-sections' own had a value for only 11, which missed by 0.02 eV on average, or as much as their size. Of the 16 classical barriers on the curves, 8 were under 0.1 eV, and the rest were 0.12 to 2.3 eV. So a high barrier or a small cross-section here doesn't show that the real capture is slow."}, "known_error": "A random sample, of 69 levels of 25 defects, was repeated in HSE06 in a cell about twice as large, at one k-point. In gaps over 2 eV the levels moved by 0.3% of the gap on average, the relaxation energies by 1.5% of their mean and the barriers by 5% of theirs. In narrower gaps those were 1.3%, 7% and 27%, the last mostly in a few cases. Cross-sections typically moved under twofold, but at worst by over 10⁵ (in Ge). By the later, fuller set of those repeats, about one in nine distances between the minima, and one in seven Huang–Rhys factors, moved by 10% or more. Searching 26 crossings in all coordinates changed their barriers by about 20% of their mean, and lowered 5 by over 0.1 eV. In a small cell, VASP's HSE06 repeated 172 sums of the two relaxation energies to 0.3% of their mean in the wider gaps, and to 0.5% in the narrower. In one more it ended in another electronic state, and was 55% higher. A barrier that rests on an extended curve is rough. Searching 61 defects again, with three times the random moves, found a lower state at 7 of their 183 stable charges (4%).", "definitions": "Q is the mass-weighted distance along the straight line from the higher charge's minimum (x = 0) to the lower's (x = 1). A charge's relaxation energy is its energy at the other's structure above its own minimum. Its phonon energy is from the cell's curvature along Q about that minimum, and its Huang–Rhys factor counts the phonons in its relaxation. A barrier on the curves is the least classical energy at which the two states meet, with the carrier at its band's edge. Tunnelling or a crossing off the line can make a real activation energy far lower, and a repulsive centre's field adds to it. Marcus's is (released − λ)²/4λ, for the mean relaxation energy λ, where the two are within twofold. A capture is inverted if it releases more than the final charge's relaxation energy. Light's energies are vertical ones, between the level and that band's edge. They're given where they lie in the gap and both charges keep the carrier on the defect, and don't show that it glows. A width is at half height, for a Gaussian. It takes one vibration along the line for all those in the cell, and so is narrower than they would give wherever soft and stiff ones both take part. A cross-section is for direct capture by many phonons alone, into one final structure, and is the coefficient over √(3kT/m), with the density-of-states mass. It leaves out capture through excited or hydrogen-like states, other vibrations, Auger capture and light, so a real one can be far larger. The carrier is taken to be in its band, though many oxides trap holes by themselves. A host's atom between the sites, with an empty site beside it, has sometimes just swung aside by about 1 Å, with its bonds whole. A small v is a vacancy.", "notes_with_values_in_HSE06_unless_they_name_another_method": ["Some of these results are doubtful; see the notes after them."], "band_gap_eV": {"HSE06": 3.14, "DD-r²SCAN": 3.5, "HISS": 3.68, "r²SCAN": 2.61}, "level_above_valence_band_eV": {"HSE06": 1.1, "DD-r²SCAN": 1.28, "HISS": 1.4, "r²SCAN": 0.81}, "distance_between_the_minima_u½Å": {"HSE06": 2.88, "DD-r²SCAN": 2.9, "HISS": 2.38, "r²SCAN": 3.12}, "longest_move_of_an_atom_Å": {"HSE06": 0.6, "DD-r²SCAN": 0.6, "HISS": 0.48, "r²SCAN": 0.66}, "part_of_each_relaxation_energy_from_ions_beyond_the_cell_eV": 0.09, "states": [{"charge": 0, "net_spin_μB": 1, "structure_in_HSE06": "One Mg lies 0.82 Å from a 4-fold site of Si, with 1 F at 1.78 Å, 4 C at 2.01 to 2.30 Å and 3 Si at 2.56 to 2.64 Å. One F lies between the sites, with 1 C at 1.43 Å and 1 Mg at 1.78 Å. Those two atoms are 1.78 Å apart.", "relaxation_energy_eV": {"HSE06": 0.43, "DD-r²SCAN": 0.46, "HISS": 0.62, "r²SCAN": 0.32}, "phonon_energy_meV": {"HSE06": 30, "DD-r²SCAN": 31, "HISS": 34, "r²SCAN": 28}, "Huang_Rhys_factor": {"HSE06": 12.0, "DD-r²SCAN": 13.0, "HISS": 16.0, "r²SCAN": 9.0}}, {"charge": -1, "net_spin_μB": 0, "structure_in_HSE06": "One Mg lies 0.80 Å from a 4-fold site of Si, with 1 F at 1.78 Å, 4 C at 2.03 to 2.32 Å and 3 Si at 2.58 to 2.60 Å. One F lies between the sites, with 1 C at 1.41 Å and 1 Mg at 1.78 Å. Those two atoms are 1.78 Å apart.", "relaxation_energy_eV": {"HSE06": 0.49, "DD-r²SCAN": 0.52, "HISS": 0.6, "r²SCAN": 0.42}, "phonon_energy_meV": {"HSE06": 26, "DD-r²SCAN": 26, "HISS": 29, "r²SCAN": 25}, "Huang_Rhys_factor": {"HSE06": 16.0, "DD-r²SCAN": 17.0, "HISS": 18.0, "r²SCAN": 14.0}}], "electron_capture": {"reaction": "Mg_Si–F_i(0) + e⁻ → Mg_Si–F_i(-1)", "centre": "neutral", "energy_released_eV": {"HSE06": 2.04, "DD-r²SCAN": 2.22, "HISS": 2.28, "r²SCAN": 1.79}, "barrier_on_the_curves_eV": {"HSE06": "over 2.5", "DD-r²SCAN": "over 2.5", "r²SCAN": "over 2.5"}, "Marcus's_barrier_eV": {"HSE06": 1.36, "DD-r²SCAN": 1.52, "HISS": 1.14, "r²SCAN": 1.38}, "emitted_light_eV": {"HSE06": 1.55, "DD-r²SCAN": 1.7, "HISS": 1.68, "r²SCAN": 1.37}, "its_width_at_0_K_eV": {"HSE06": 0.31, "DD-r²SCAN": 0.32, "HISS": 0.36, "r²SCAN": 0.29}, "absorbed_light_that_frees_the_carrier_eV": {"HSE06": 2.47, "DD-r²SCAN": 2.68, "HISS": 2.9, "r²SCAN": 2.11}, "doubts_on_the_cross_section": "In HSE06 the capture releases over three times its relaxation energy, where one vibration gives far too little, and other routes usually take over.", "direct_multiphonon_cross_section_at_300_K_cm²": {"HSE06": "under 1e-24", "DD-r²SCAN": "under 1e-24", "HISS": "under 1e-24", "r²SCAN": 1.2e-24}, "in_HSE06": {"coupling_eV_per_u½Å": 0.038, "coupling_taken_at": "Mg_Si–F_i(0)", "Sommerfeld_factor_at_300_K": 1.0}}, "hole_capture": {"reaction": "Mg_Si–F_i(-1) + h⁺ → Mg_Si–F_i(0)", "centre": "attractive", "energy_released_eV": {"HSE06": 1.1, "DD-r²SCAN": 1.28, "HISS": 1.4, "r²SCAN": 0.81}, "barrier_rests_on_an_extended_curve_in": "HSE06, DD-r²SCAN and HISS", "barrier_on_the_curves_eV": {"HSE06": "0.3 to 0.5, by where the extension begins", "r²SCAN": "not found, as the level stops moving"}, "Marcus's_barrier_eV": {"HSE06": 0.22, "DD-r²SCAN": 0.32, "HISS": 0.26, "r²SCAN": 0.13}, "emitted_light_eV": {"HSE06": 0.67, "DD-r²SCAN": 0.82, "HISS": 0.78, "r²SCAN": 0.5}, "its_width_at_0_K_eV": {"HISS": 0.34, "r²SCAN": 0.25}, "absorbed_light_that_frees_the_carrier_eV": {"HSE06": 1.59, "DD-r²SCAN": 1.8, "HISS": 2.0, "r²SCAN": 1.24}, "doubts_on_the_cross_section": "An attractive centre often captures much faster through its hydrogen-like states.", "direct_multiphonon_cross_section_at_300_K_cm²": {"DD-r²SCAN": 8.8e-17, "HISS": 2e-16}, "its_range_among_the_hybrids_in_decades": 0.4, "in_HSE06": {"coupling_eV_per_u½Å": 0.029, "coupling_taken_at": "Mg_Si–F_i(0)", "Sommerfeld_factor_at_300_K": 13.0}}, "agreement_between_methods": {"the_level_lies": {"in the gap's lower half": "HSE06, DD-r²SCAN, HISS and r²SCAN"}, "the_lower_barrier_on_the_curves_is": {"the hole's": "DD-r²SCAN and HISS"}, "the_electron's_capture_is": {"inverted": "HSE06, DD-r²SCAN, HISS and r²SCAN"}, "the_hole's_capture_is": {"inverted": "HSE06, DD-r²SCAN, HISS and r²SCAN"}, "range_of_λ_among_the_hybrids_as_percent_of_its_mean": 29}, "atoms_in_HSE06": {"orbital_that_takes_the_carrier": "By Löwdin's projections at x = 0.4 and one k-point, which can make like atoms differ, it has 55% on C4 (mostly p), and 6% on the half of the atoms that is furthest from the defect.", "bonds_and_near_distances_that_change_most_Å_from_0_to_-1": ["C4–Mg1 2.193 → 2.044", "C3–Mg1 2.016 → 2.079", "Si3–Mg1 2.644 → 2.584", "Si6–C4 1.854 → 1.803", "Si3–C4 1.863 → 1.813", "C4–Si5 1.855 → 1.808"], "columns": "atom | place at x = 0, in Å from the defect's middle | move to x = 1, in Å | moments at x = 0 and 1, in μB | Bader charges likewise", "nearest_atoms": ["F1 | 0.01 -0.26 0.85 | 0.32 0.50 0.05 | 0.03 0.00 | -0.77 -0.78", "Mg1 | -0.01 0.26 -0.85 | -0.01 -0.06 0.01 | 0.05 0.00 | 1.66 1.66", "C1 | -0.01 0.16 2.23 | 0.01 0.04 0.04 | 0.01 0.00 | -1.56 -1.55", "C2 | -1.78 1.21 -0.79 | 0.01 -0.01 0.00 | 0.02 0.00 | -2.88 -2.90", "C3 | 1.77 1.21 -0.79 | 0.02 0.02 -0.05 | 0.02 0.00 | -2.88 -2.87", "C4 | -0.01 -1.93 -0.84 | -0.01 0.09 0.03 | 0.50 0.00 | -2.35 -2.89", "C5 | -0.01 0.21 -3.15 | 0.00 -0.02 -0.02 | 0.02 0.00 | -2.85 -2.86", "Si1 | 1.61 -0.72 2.62 | -0.01 -0.01 0.01 | 0.00 0.00 | 2.87 2.87", "Si2 | -1.62 -0.72 2.61 | 0.02 0.00 -0.07 | 0.00 0.00 | 2.87 2.86", "Si3 | -0.01 -1.66 -2.68 | 0.00 -0.03 0.06 | 0.05 0.00 | 2.85 2.86", "Si4 | -0.01 2.02 2.51 | -0.01 0.02 0.09 | 0.00 0.00 | 2.86 2.86", "Si5 | 1.57 -2.49 -0.03 | -0.06 0.02 -0.04 | 0.04 0.00 | 2.87 2.88", "Si6 | -1.59 -2.50 -0.04 | 0.05 0.01 -0.04 | 0.04 0.00 | 2.87 2.88"]}, "curves_in_HSE06": {"columns": "x | Q in u½Å | the cell's energy in eV above its own minimum, of Mg_Si–F_i(0) | of Mg_Si–F_i(-1). Brackets mark a point that the curve leaves out, as one charge's electrons are changing their state there or before it, and a dash one that wasn't obtained.", "points": ["-1.31 | -3.77 | 2.595 | 3.865", "-1.00 | -2.87 | 1.411 | 2.590", "-0.70 | -2.01 | 0.627 | 1.625", "-0.45 | -1.30 | 0.236 | 1.041", "0.00 | 0.00 | 0.000 | 0.403", "0.20 | 0.58 | 0.030 | 0.253", "0.40 | 1.15 | 0.102 | 0.150", "0.60 | 1.73 | 0.192 | 0.074", "0.80 | 2.30 | 0.286 | 0.022", "1.00 | 2.88 | (0.338) | 0.000", "1.50 | 4.32 | (0.556) | 0.242", "1.76 | 5.05 | (0.922) | 0.640", "2.05 | 5.90 | (1.657) | 1.424", "2.35 | 6.76 | (2.790) | 2.614"]}, "host_crystal": {"primitive_cell_Å": ["3.0779 0.0000 0.0000", "-1.5390 2.6655 0.0000", "0.0000 0.0000 10.0772"], "supercell_matrix": [[0, 4, 0], [2, -1, -1], [-5, -2, 0]], "nearest_image_Å": 12.3, "means_over_directions_in_r²SCAN": {"optical_permittivity": 6.64, "static_permittivity": 10.0, "mean_longitudinal_optical_phonon_meV": 121}, "masses_of_one_band_and_valley_in_HSE06": {"electron": {"density_of_states": 0.35, "harmonic_mean": 0.34}, "hole": {"density_of_states": 1.6, "harmonic_mean": 0.68}}}, "notes_on_the_results": {"notes_with_values_in_HSE06_unless_they_name_another_method": ["In HSE06 and DD-r²SCAN the carrier changes its orbital on the defect between the minima. The curves keep to one orbital, so barriers beyond that change are less sure.", "In DD-r²SCAN and r²SCAN an atom moves by over 0.6 Å, so one straight vibration describes the change only roughly.", "In r²SCAN the level stops moving along the line before it reaches the valence band. An excited state, which an extended curve may follow, or other motions could still take it there, so this doesn't show that holes are captured slowly.", "In r²SCAN the carrier moves to other atoms on the way to the valence band, and the curves follow it. Its first orbital might still reach the band."]}, "run_times": ["HSE06 relaxation and search for lower electronic states in our DFT code, 3 runs (161 atoms): 28 to 31 s each on one H100.", "HSE06 in our DFT code: both charges' relaxations, the points of both curves, and the searches for lower electronic states (161 atoms): 231 s on one H100.", "HSE06 relaxation of the perfect supercell, and band edges in the primitive cell, in our DFT code (160 atoms): 17 s on one H200.", "HSE06 electron–phonon couplings with the band edges in our DFT code (161 atoms): 153 s on one H100.", "DD-r²SCAN in our DFT code: both charges' relaxations, the points of both curves, and the searches for lower electronic states (161 atoms): 382 s on one H100.", "DD-r²SCAN relaxation of the perfect supercell, and band edges in the primitive cell, in our DFT code (160 atoms): 17 s on one H200.", "HISS in our DFT code: both charges' relaxations, the points of both curves, and the searches for lower electronic states (161 atoms): 281 s on one H100.", "HISS relaxation of the perfect supercell, and band edges in the primitive cell, in our DFT code (160 atoms): 24 s on one H200.", "r²SCAN in our DFT code: both charges' relaxations, the points of both curves, and the searches for lower electronic states (161 atoms): 1,557 s on 32 vCPUs (AMD EPYC 9755).", "r²SCAN relaxation of the perfect supercell, and band edges in the primitive cell, in our DFT code (160 atoms): 28 s on 32 vCPUs (AMD EPYC)."]}